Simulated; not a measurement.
{"formula": "La2Hf2O5S2", "space_group": "I4/mmm", "property": "band gap", "method": {"name": "HSE06, without phonons or spin–orbit coupling, but for the values that name the coupling", "program": "dft", "known_error": "In our tests on 150 semiconductors to which it gave 1 to 4 eV, HSE06 missed the measured gap by 0.3 eV on average, and was up to about 1 eV too narrow in ionic ones."}, "notes": ["The change that spin–orbit coupling makes to the gap is from HSE06 made self-consistent with it.", "In our tests on 16 gaps under 4 eV, HSE06 with the coupling was 0.2 eV narrower than measured on average, and it can be 1 eV narrower in an ionic crystal.", "Coordinates of k are in the reciprocal axes of the conventional cell."], "structure": {"cell": {"a": 4.028, "c": 24.096}, "sites": [["La", "4e", 0, 0, 0.33], ["Hf", "4e", 0, 0, 0.0803], ["O", "2a", 0, 0, 0], ["O", "8g", 0, 0.5, 0.1019], ["S", "4e", 0, 0, 0.204]], "relaxed_in": "r²SCAN", "starting_structure": "a calculated one, made by putting other elements into a structure from the Materials Project or the Crystallography Open Database and relaxing it with the learned potential PET-OMat"}, "values": {"band_gap_eV": 3.28, "gap_type": "direct", "valence_top_at": "zone-boundary point k = (0, 0, 1)", "conduction_bottom_at": "zone-boundary point k = (0, 0, 1)", "least_direct_gap_eV": 3.28, "band_gap_with_spin_orbit_eV": 3.21, "least_direct_gap_with_spin_orbit_eV": 3.21}, "ground_state": {"method": "r²SCAN", "program": "dft", "energy_above_hull_meV_per_atom": 0, "band_gap_eV": 2.66, "band_gap_with_spin_orbit_eV": 2.6, "magnetic_order": "none"}, "notes_on_the_results": {"notes": ["The valence bands are as high at Γ, to within 0.01 eV."]}, "run_times": {"this_property": ["HSE06 single point with band energies, 2 runs (11 atoms, bands at 1 k-point): 10 s (25 k-points) and 21 s (49 k-points) on 16 vCPUs (AMD EPYC).", "HSE06+SOC single point with band energies (11 atoms, 25 k-points, bands at 1 k-point): 71 s on 16 vCPUs (AMD EPYC).", "Together these used 27 vCPU-minutes."]}}